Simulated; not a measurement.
{"formula": "Ag3UI2Br6", "space_group": "C2/m", "property": "Bader charges", "method": {"name": "r²SCAN+U (U = 1 eV on uranium), with Bader's analysis of the density", "program": "our DFT code", "known_error": "In our tests on over 100 crystals, our DFT code's and VASP's mean charges of an element differed by 0.01 e in the median, and by about 0.3 e at most, in perchlorates, where our DFT code's match a calculation with all the electrons."}, "notes": ["A Bader charge is not an oxidation state: in a salt it's usually smaller, and in an alloy it also counts how the atoms share the space.", "Our own script averages the atoms' charges, and gives any maximum of the density on a bond between two like atoms of a non-metal or metalloid to those atoms.", "The values leave out spin–orbit coupling.", "The remaining notes are on the crystal's structure and ground state.", "The ground state's moments on uranium are the spins alone, without the orbital moments that spin–orbit coupling brings. The real moments on uranium, and their order, may be quite different, or they may vanish.", "In our tests on UO₂, CeO₂ and CeF₃, the gap in r²SCAN+U was about 1 to 3 eV too narrow (against the measured gaps in Chen and Kaltsoyannis, J. Phys. Chem. C 126, 11426, 2022; Lukens et al., Chemical Science, 2023; and Itoh et al., Journal of Luminescence, 2009).", "r²SCAN+U can choose the wrong magnetic order, or give one to a crystal that really has none."], "caution": "The crystal's structure or ground state is in some doubt; see the notes after the results.", "structure": {"cell": {"a": 15.022, "b": 8.268, "c": 6.571, "beta": 99.44}, "sites": [["Ag", "2a", 0, 0, 0], ["Ag", "4f", 0.25, 0.25, 0.5], ["U", "2d", 0, 0.5, 0.5], ["I", "4i", 0.1699, 0, 0.243], ["Br", "4i", 0.368, 0, 0.7388], ["Br", "8j", 0.0855, 0.265, 0.7436]], "relaxed_in": "r²SCAN+U (U = 1 eV on uranium)", "starting_structure": "a calculated one from the Alexandria database"}, "values": {"mean_charges_e": {"Ag": 0.46, "U": 2.28, "I": -0.33, "Br": -0.5}, "mean_basin_volumes_Å3": {"Ag": 22.6, "U": 18.9, "I": 44.6, "Br": 36.6}}, "ground_state": {"method": "r²SCAN+U", "program": "our DFT code", "energy_above_hull_meV_per_atom": 31, "magnetic_order": "antiferromagnetic", "kind_of_order_is_decided_in_this_method": false}, "notes_on_the_results": {"notes": ["The remaining notes are on the crystal's structure and ground state.", "The magnetic order is undecided, since the lowest states are too close to rank with confidence.", "The ground state's band edges weren't searched for again with spin–orbit coupling, so its gap with that may be too wide."]}, "run_times": {"this_property": ["Our DFT code, r²SCAN+U single point with Bader charges (24 atoms, 48 k-points, spin-polarised): 74 s on 16 vCPUs (Intel Xeon)."]}}